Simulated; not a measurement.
{"material": "Pm-3n Nb₃Pt(110) on I4/mmm SrGa₄(103)", "family": "joints between two conductors", "design": {"substrate": "SrGa4", "film": "Nb3Pt", "fit": 1}, "method": "One abrupt interface between two stoichiometric slabs in vacuum, at 0 K, with the film strained to the substrate. Indices are on the axes of each space group's standard setting. Each crystal was relaxed beforehand in r²SCAN+rVV10 in VASP. The learned potential PET-MAD ranked its faces and endings, and with D3 chose the arrangement, and but for magnetic metals and some other magnets set the film's thinning and inner displacements and each slab's far face, which DFT holds as they are. r²SCAN+rVV10 in our DFT code (PAW, 480 eV, dipole correction) relaxed up to 6 Å on each side of the interface, and the same atoms of each slab alone, for up to three pairs of endings. The values are those of the pair with the highest work of separation less the cost of its two cuts, which is the potential's less what the bare slabs gain in DFT.", "check_against_measurements": {"summary": "The works were compared with published values for 30 pairs. The 6 pairs of solid elements, whose values rest on estimated surface energies, were 0.27 J/m² off (root mean square), but the 24 of a metal on a carbide, nitride or boride, mostly measured as liquid drops and then raised by 28% (the median by which the solid metals' calculated surface energies exceed their liquids' measured surface tensions), were 1.3 J/m² too high on average, and their differences hardly beat predicting none (1.15 against 1.26 J/m²). The work functions of 41 faces, nearly all of elements, were 0.31 eV off, and 0.11 eV too low on average. Works between other compounds, and the distance, are unchecked. About a fifth of the library was added after this comparison: most of its magnets, ordered alloys and semimetals, every crystal of over 24 atoms, and those with Pr, Nd or a noble gas.", "properties": {"work of separation": {"bar": "missed, with an error in a change of 1.18 J/m², against a bar of 0.45 and 1.44 for predicting no change", "least_change_taken_as_resolved": "1.45 J/m²"}, "contact potential": {"bar": "missed, with an error in a change of 0.41 eV, against a bar of 0.30 and 0.82 for predicting no change", "least_change_taken_as_resolved": "0.45 eV"}}}, "warnings": ["Nothing tests how far the two crystals would react in time, or whether this interface could be grown. Other faces, endings or oxygen contents can give very different values."], "caution": "Some of these results are doubtful; see the notes after them.", "substrate": {"formula": "SrGa4", "space_group": "I4/mmm", "lattice_lengths_A": [4.405, 4.405, 10.643], "face": "(103)", "cells_in_the_ending": 1, "outer_planes_before_relaxing": "Ga₂, Sr at 0.7 Å, Ga₂ at 1.2 Å, Ga₂ at 2.9 Å", "on_the_relaxed_bare_face": "each element's outermost atom lies at a depth of 0.0 Å for Ga and 0.7 Å for Sr", "bare_work_function_eV": 4.09}, "film": {"formula": "Nb3Pt", "space_group": "Pm-3n", "lattice_lengths_A": [5.159, 5.159, 5.159], "face": "(110)", "cells_in_the_ending": 1, "outer_planes_before_relaxing": "Nb₂, Nb₂ at 0.9 Å, Pt₂ at 1.8 Å, Nb₂ at 2.7 Å", "on_the_relaxed_bare_face": "each element's outermost atom lies at a depth of 0.0 Å for Nb and 1.6 Å for Pt", "note": "The lattice lengths are the unstrained crystal's, and the bare levels the strained film's.", "bare_work_function_eV": 4.02}, "fit": "2 cells of Nb₃Pt(110) on 2 of SrGa₄(103), with [1-1-1] along [3-1-1], in 74.7 Å² and 114 atoms; the film is strained by +4.2% and −4.7% in the plane and +1.0% along its normal", "values": {"work_of_separation_J_per_m2": 3.15, "shortest_distance_across_A": 2.55, "contact_potential_eV": -0.07}, "standard_errors": {"work_of_separation_J_per_m2": 0.02, "contact_potential_eV": 0.37, "shortest_distance_across_A": 0.01}, "definitions": {"work_of_separation_J_per_m2": "The energy to part the interface into two relaxed slabs, with the film still strained.", "shortest_distance_across_A": "The shortest distance between an atom of the substrate and one of the film.", "contact_potential_eV": "The film's work function less the substrate's, on the bare faces that join.", "standard_errors": "Rough allowances for tied endings, a field in a slab, charge in r²SCAN's bands or a semimetal's gap on the k-mesh. They aren't statistical, and leave out the method's own error."}, "search": ["the learned potential PET-MAD, with D3's dispersion, relaxed 30 placings of 3 pairs of endings, and has a work of separation of 3.27 J/m² for this one", "SrGa₄ ends, before relaxing and in one cell of its face, in Ga₂, Sr at 0.7 Å, Ga₂ at 1.2 Å, Ga₂ at 2.9 Å", "Nb₃Pt ends, before relaxing and in one cell of its face, in Nb₂, Nb₂ at 0.9 Å, Pt₂ at 1.8 Å, Nb₂ at 2.7 Å"], "other_endings": ["in the same DFT with Nb₃Pt ending in Pt₂, Nb₂ at 0.9 Å, Nb₂ at 1.8 Å, Nb₂ at 2.7 Å, which ranks 0.06 J/m² behind: contact potential +0.66 eV and work of separation 3.11 J/m², with a bare work function of 4.75 eV for Nb₃Pt and Pt–Ga nearest across (its joined cell's furthest atom, of Ga, moved 0.95 Å)", "in the same DFT with Nb₃Pt ending in Nb₂, Pt₂ at 0.9 Å, Nb₂ at 1.8 Å, Nb₂ at 2.7 Å, which ranks 0.18 J/m² behind: contact potential −0.41 eV and work of separation 2.94 J/m², with a bare work function of 3.68 eV for Nb₃Pt and Pt–Ga nearest across (its joined cell's furthest atom, of Ga, moved 1.86 Å; less sure, for a rearranged joined cell and the start of a reaction or of mixing)", "another pair of endings ties with the first, in this ranking or in the potential's alone, so its values could have come first"], "bonding": "shortest distance across 2.55 Å (Nb–Ga, the film's atom first); contacts within 1.17 times their covalent radii and 0.7 Å of both atoms' shortest: Nb–Ga 32.1 per nm² at 2.55–3.11 Å, Pt–Ga 2.7 per nm² at 2.60–2.79 Å, Nb–Sr 4.0 per nm² at 3.39–3.50 Å", "structure": {"cell_A": [[2.203, 8.484, 0.0], [-8.81, 0.0, 0.0], [0.0, 0.0, 40.32]], "symbols": "Ga Ga Sr Ga Ga Ga Ga Sr Ga Ga Ga Ga Sr Ga Ga Ga Ga Sr Ga Ga Ga Ga Sr Ga Ga Ga Ga Sr Ga Ga Ga Ga Sr Ga Ga Ga Ga Sr Ga Ga Ga Ga Sr Ga Ga Ga Ga Sr Ga Ga Nb Nb Pt Pt Nb Nb Nb Nb Nb Nb Pt Pt Nb Nb Nb Nb Nb Nb Pt Pt Nb Nb Nb Nb Nb Nb Pt Pt Nb Nb Nb Nb Nb Nb Pt Pt Nb Nb Nb Nb Nb Nb Pt Pt Nb Nb Nb Nb Nb Nb Pt Pt Nb Nb Nb Nb Nb Nb Pt Pt Nb Nb Nb Nb", "substrate_atoms": 50, "positions_from_the_learned_potential_A": [[-4.41, 6.76, 6.7], [-2.2, 0.81, 6.56], [-4.4, 3.23, 7.18], [-2.2, 5.76, 7.58], [-2.2, 8.37, 7.95], [-2.2, 1.47, 9.24], [-2.2, 4.13, 9.57], [-4.41, 6.67, 10.08], [-4.41, 0.7, 10.46], [-4.41, 3.27, 10.7], [-2.2, 5.01, 12.09], [-2.2, 7.61, 12.37], [-2.2, 1.62, 12.78], [-4.41, 4.12, 13.19], [-4.41, 6.72, 13.47], [-2.25, 8.44, 14.8], [-4.36, 2.66, 15.23], [-2.3, 4.99, 15.96], [-4.42, 7.51, 15.94], [-2.11, 1.7, 16.09], [-5.14, 4.01, 17.78], [-4.16, 6.56, 18.29], [-4.11, 0.5, 18.06], [-1.73, 2.37, 18.52], [-3.43, 4.01, 19.51], [-0.0, 6.76, 6.7], [-6.6, 0.81, 6.56], [0.0, 3.23, 7.18], [-6.61, 5.76, 7.58], [-6.6, 8.37, 7.95], [-6.61, 1.47, 9.24], [-6.61, 4.13, 9.57], [-0.0, 6.67, 10.08], [-0.0, 0.7, 10.46], [-0.0, 3.27, 10.7], [-6.61, 5.01, 12.09], [-6.61, 7.61, 12.37], [-6.61, 1.62, 12.78], [0.0, 4.12, 13.19], [0.0, 6.72, 13.47], [2.19, 8.48, 14.86], [0.05, 2.67, 15.18], [-6.67, 5.15, 15.39], [-0.1, 7.5, 15.93], [-6.55, 1.64, 15.99], [0.22, 3.62, 17.64], [-0.38, 6.23, 18.27], [2.04, 8.22, 18.13], [-6.64, 2.01, 18.42], [-7.1, 4.81, 19.4], [-3.53, 0.67, 33.76], [-3.85, 3.81, 33.76], [-5.87, 2.26, 32.92], [-1.52, 2.21, 32.93], [0.58, 3.85, 32.14], [-2.47, 4.88, 32.13], [-3.7, 2.24, 31.13], [-2.05, 0.12, 31.13], [-0.78, 2.79, 30.27], [-1.11, 5.94, 30.26], [-3.14, 4.37, 29.31], [-4.25, 0.12, 29.31], [-2.18, 1.72, 28.41], [-5.22, 2.77, 28.41], [-0.95, 4.37, 27.48], [-8.11, 2.24, 27.48], [-3.56, 0.65, 26.56], [-3.83, 3.84, 26.56], [-5.9, 2.24, 25.64], [-1.5, 2.24, 25.64], [0.57, 3.84, 24.68], [-2.45, 4.9, 24.7], [-3.74, 2.24, 23.8], [-2.06, 0.11, 23.79], [-0.87, 2.73, 22.9], [-1.01, 6.02, 22.86], [-3.12, 4.34, 22.03], [-4.25, 0.16, 21.95], [-2.35, 1.73, 21.03], [-5.38, 2.8, 20.85], [-0.91, 4.39, 20.2], [0.49, 2.22, 20.35], [-6.83, 4.91, 33.76], [1.65, 8.05, 33.76], [-0.36, 6.51, 32.92], [-4.82, 6.45, 32.93], [-2.73, 8.09, 32.14], [-7.98, 0.64, 32.13], [-7.0, 6.48, 31.13], [-5.35, 4.36, 31.13], [-4.09, 7.04, 30.27], [-6.61, 1.7, 30.26], [-8.65, 0.12, 29.31], [-7.56, 4.36, 29.31], [-5.49, 5.96, 28.41], [0.29, 7.01, 28.41], [-6.45, 0.12, 27.48], [-2.6, 6.48, 27.48], [-6.87, 4.89, 26.56], [1.67, 8.08, 26.56], [-0.39, 6.48, 25.64], [-4.8, 6.48, 25.64], [-2.73, 8.07, 24.71], [-7.97, 0.66, 24.71], [-6.98, 6.47, 23.77], [-5.35, 4.35, 23.77], [-4.13, 6.98, 22.91], [-6.57, 1.75, 22.89], [-8.71, 0.07, 21.97], [-7.54, 4.39, 21.98], [-5.28, 5.9, 20.91], [0.43, 6.99, 20.91], [-6.49, 0.09, 20.36], [-2.42, 6.5, 20.29]], "relaxed_positions_A": [[-4.41, 6.76, 6.7], [-2.2, 0.81, 6.56], [-4.4, 3.23, 7.18], [-2.2, 5.76, 7.58], [-2.2, 8.37, 7.95], [-2.2, 1.47, 9.24], [-2.2, 4.13, 9.57], [-4.41, 6.67, 10.08], [-4.41, 0.7, 10.46], [-4.41, 3.27, 10.7], [-2.2, 5.01, 12.09], [-2.2, 7.61, 12.37], [-2.2, 1.62, 12.78], [-4.41, 4.12, 13.19], [-4.41, 6.72, 13.47], [-2.25, 8.4, 14.83], [-4.35, 2.6, 15.2], [-2.27, 5.0, 15.87], [-4.43, 7.5, 16.01], [-2.11, 1.71, 16.14], [-5.08, 3.89, 17.71], [-4.2, 6.51, 18.37], [-4.14, 0.47, 18.06], [-1.76, 2.36, 18.59], [-3.45, 4.05, 19.56], [-0.0, 6.76, 6.7], [-6.6, 0.81, 6.56], [0.0, 3.23, 7.18], [-6.61, 5.76, 7.58], [-6.6, 8.37, 7.95], [-6.61, 1.47, 9.24], [-6.61, 4.13, 9.57], [-0.0, 6.67, 10.08], [-0.0, 0.7, 10.46], [-0.0, 3.27, 10.7], [-6.61, 5.01, 12.09], [-6.61, 7.61, 12.37], [-6.61, 1.62, 12.78], [0.0, 4.12, 13.19], [0.0, 6.72, 13.47], [2.18, 8.43, 14.87], [0.04, 2.64, 15.19], [-6.66, 5.15, 15.4], [-0.08, 7.5, 15.96], [-6.57, 1.66, 16.07], [0.21, 3.63, 17.66], [-0.34, 6.25, 18.28], [2.08, 8.29, 18.14], [-6.63, 2.02, 18.52], [-7.06, 4.86, 19.38], [-3.53, 0.68, 33.84], [-3.85, 3.82, 33.84], [-5.87, 2.28, 33.0], [-1.52, 2.22, 33.0], [0.57, 3.86, 32.22], [-2.47, 4.9, 32.21], [-3.7, 2.26, 31.21], [-2.05, 0.13, 31.2], [-0.78, 2.81, 30.34], [-1.11, 5.95, 30.34], [-3.14, 4.38, 29.39], [-4.25, 0.13, 29.39], [-2.18, 1.73, 28.49], [-5.22, 2.79, 28.49], [-0.95, 4.38, 27.56], [-8.11, 2.26, 27.56], [-3.57, 0.66, 26.63], [-3.83, 3.85, 26.63], [-5.9, 2.26, 25.72], [-1.5, 2.26, 25.72], [0.55, 3.86, 24.76], [-2.44, 4.91, 24.79], [-3.74, 2.25, 23.89], [-2.05, 0.13, 23.87], [-0.86, 2.75, 22.95], [-1.03, 6.02, 22.91], [-3.11, 4.33, 22.12], [-4.21, 0.16, 22.02], [-2.33, 1.74, 21.09], [-5.37, 2.81, 20.94], [-0.9, 4.43, 20.21], [0.51, 2.26, 20.43], [-6.83, 4.92, 33.84], [1.65, 8.06, 33.84], [-0.37, 6.52, 33.0], [-4.82, 6.46, 33.0], [-2.73, 8.1, 32.22], [-7.98, 0.66, 32.21], [-7.0, 6.5, 31.21], [-5.35, 4.37, 31.2], [-4.09, 7.05, 30.34], [-6.62, 1.71, 30.34], [-8.65, 0.14, 29.39], [-7.56, 4.38, 29.39], [-5.49, 5.97, 28.49], [0.29, 7.03, 28.49], [-6.46, 0.14, 27.56], [-2.6, 6.5, 27.56], [-6.87, 4.9, 26.63], [1.67, 8.09, 26.63], [-0.4, 6.5, 25.72], [-4.8, 6.5, 25.72], [-2.72, 8.09, 24.77], [-7.97, 0.66, 24.78], [-6.99, 6.5, 23.88], [-5.35, 4.37, 23.83], [-4.12, 6.99, 22.95], [-6.57, 1.75, 22.93], [-8.73, 0.09, 22.06], [-7.56, 4.41, 22.09], [-5.33, 5.9, 21.02], [0.44, 6.96, 20.94], [-6.48, 0.05, 20.48], [-2.43, 6.51, 20.34]], "largest_force_eV_per_A": 0.035}, "notes_on_the_results": {"warnings": ["The joined cell has rearranged, moving an atom of Ga in SrGa₄ by 1.7 Å, and another search could end elsewhere."]}, "run_times": ["structure search with the learned potential PET-MAD and D3 (114 atoms): 261 s on 16 vCPUs (AMD EPYC).", "r²SCAN+rVV10 relaxation of a slab in our DFT code, 7 runs (50 to 114 atoms): 72 to 889 s each on 16 vCPUs (Intel Xeon).", "r²SCAN+rVV10 single point of a slab in our DFT code, 7 runs (50 to 114 atoms): 69 to 473 s each on 16 vCPUs (Intel Xeon)."]}